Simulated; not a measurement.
{"formula": "Ca2(C2O4)Cl2·2H2O", "space_group": "C2/m", "property": "infrared spectrum", "method": {"name": "r²SCAN, from the harmonic vibrations at Γ and the Born charges", "program": "dft", "known_error": "In our tests of r²SCAN on 200 measured infrared and Raman lines of 41 crystals, half of the frequencies were within 1.6% and nine in ten within 7%, soft ones worst, but no intensity was compared with a measurement."}, "notes": ["By symmetry, the optical modes are 12Ag + 12Bg, seen in Raman spectra alone; and 9Au + 12Bu, seen in infrared spectra alone.", "Only a few kinds of bond are examined in naming a mode's motion, so it may also stretch others.", "The lines are at their harmonic, transverse frequencies. Stability away from Γ wasn't calculated. Intensities are areas, averaged over directions and for a mole of the formula as it's written. A relative one has the largest as 100, and is null where symmetry forbids the line. Brackets give the direction of the field that is absorbed. Only the main shares of the kinetic energy are given.", "Harmonic stretches of bonds to H lie several per cent above the real ones.", "The remaining notes are on the crystal's structure and ground state.", "The gap in r²SCAN is typically 20 to 30% too narrow, by our tests."], "caution": "Some of these results are doubtful; see the notes after them.", "values": {"infrared_active_lines": 21, "strongest_line_cm-1": 3480, "its_intensity_km_per_mol": 2762, "total_intensity_km_per_mol": 10900, "highest_polar_longitudinal_frequency_cm-1": 3517, "lines": [{"frequency_cm-1": 111, "symmetry": "Bg", "relative_intensity": null, "raman_active": true, "kinetic_energy": "Cl 68%, O 29%"}, {"frequency_cm-1": 138, "symmetry": "Bu (⊥ b)", "relative_intensity": 1, "raman_active": false, "kinetic_energy": "Cl 45%, O 32%"}, {"frequency_cm-1": 142, "symmetry": "Ag", "relative_intensity": null, "raman_active": true, "kinetic_energy": "Cl 94%"}, {"frequency_cm-1": 149, "symmetry": "Au (∥ b)", "relative_intensity": 4, "raman_active": false, "kinetic_energy": "Cl 64%, Ca 17%, O 15%"}, {"frequency_cm-1": 155, "symmetry": "Bg", "relative_intensity": null, "raman_active": true, "kinetic_energy": "O 76%"}, {"frequency_cm-1": 156, "symmetry": "Ag", "relative_intensity": null, "raman_active": true, "kinetic_energy": "Cl 79%"}, {"frequency_cm-1": 166, "symmetry": "Bu (⊥ b)", "relative_intensity": 4, "raman_active": false, "kinetic_energy": "Cl 66%, Ca 16%"}, {"frequency_cm-1": 170, "symmetry": "Bg", "relative_intensity": null, "raman_active": true, "kinetic_energy": "Ca 63%, O 31%"}, {"frequency_cm-1": 176, "symmetry": "Ag", "relative_intensity": null, "raman_active": true, "kinetic_energy": "Ca 75%, O 21%"}, {"frequency_cm-1": 177, "symmetry": "Bu (⊥ b)", "relative_intensity": 7, "raman_active": false, "kinetic_energy": "O 40%, Ca 36%, C 20%", "motion": "shifts C₂O₄ groups"}, {"frequency_cm-1": 195, "symmetry": "Au (∥ b)", "relative_intensity": 4, "raman_active": false, "kinetic_energy": "O 81%"}, {"frequency_cm-1": 209, "symmetry": "Ag", "relative_intensity": null, "raman_active": true, "kinetic_energy": "O 60%, Ca 24%, Cl 15%", "motion": "turns C₂O₄ groups"}, {"frequency_cm-1": 219, "symmetry": "Bg", "relative_intensity": null, "raman_active": true, "kinetic_energy": "O 80%"}, {"frequency_cm-1": 220, "symmetry": "Au (∥ b)", "relative_intensity": 8, "raman_active": false, "kinetic_energy": "O 63%, Ca 29%"}, {"frequency_cm-1": 230, "symmetry": "Ag", "relative_intensity": null, "raman_active": true, "kinetic_energy": "Ca 77%, O 18%"}, {"frequency_cm-1": 242, "symmetry": "Bg", "relative_intensity": null, "raman_active": true, "kinetic_energy": "O 71%, Cl 17%"}, {"frequency_cm-1": 244, "symmetry": "Bu (⊥ b)", "relative_intensity": 0, "raman_active": false, "kinetic_energy": "O 50%, Cl 22%"}, {"frequency_cm-1": 253, "symmetry": "Bu (⊥ b)", "relative_intensity": 19, "raman_active": false, "kinetic_energy": "Ca 44%, O 37%"}, {"frequency_cm-1": 258, "symmetry": "Bg", "relative_intensity": null, "raman_active": true, "kinetic_energy": "O 72%, Ca 23%"}, {"frequency_cm-1": 271, "symmetry": "Bu (⊥ b)", "relative_intensity": 5, "raman_active": false, "kinetic_energy": "O 72%, Ca 20%", "motion": "shifts H₂O groups"}, {"frequency_cm-1": 296, "symmetry": "Au (∥ b)", "relative_intensity": 0, "raman_active": false, "kinetic_energy": "O 67%, Ca 18%", "motion": "shifts H₂O groups"}, {"frequency_cm-1": 334, "symmetry": "Ag", "relative_intensity": null, "raman_active": true, "kinetic_energy": "O 77%", "motion": "shifts H₂O groups"}, {"frequency_cm-1": 406, "symmetry": "Bu (⊥ b)", "relative_intensity": 0, "raman_active": false, "kinetic_energy": "O 96%", "motion": "bends C₂O₄ groups"}, {"frequency_cm-1": 501, "symmetry": "Ag", "relative_intensity": null, "raman_active": true, "kinetic_energy": "O 91%", "motion": "bends C₂O₄ groups"}, {"frequency_cm-1": 501, "symmetry": "Bg", "relative_intensity": null, "raman_active": true, "kinetic_energy": "H 92%", "motion": "turns H₂O groups"}, {"frequency_cm-1": 512, "symmetry": "Bu (⊥ b)", "relative_intensity": 9, "raman_active": false, "kinetic_energy": "C 62%, O 31%", "motion": "bends C₂O₄ groups"}, {"frequency_cm-1": 551, "symmetry": "Bu (⊥ b)", "relative_intensity": 8, "raman_active": false, "kinetic_energy": "H 82%", "motion": "turns H₂O groups"}, {"frequency_cm-1": 613, "symmetry": "Bg", "relative_intensity": null, "raman_active": true, "kinetic_energy": "O 82%, C 18%", "motion": "bends C₂O₄ groups"}, {"frequency_cm-1": 696, "symmetry": "Au (∥ b)", "relative_intensity": 0, "raman_active": false, "kinetic_energy": "H 96%", "motion": "turns H₂O groups"}, {"frequency_cm-1": 696, "symmetry": "Ag", "relative_intensity": null, "raman_active": true, "kinetic_energy": "H 99%", "motion": "turns H₂O groups"}, {"frequency_cm-1": 764, "symmetry": "Bg", "relative_intensity": null, "raman_active": true, "kinetic_energy": "H 90%", "motion": "turns H₂O groups"}, {"frequency_cm-1": 775, "symmetry": "Bu (⊥ b)", "relative_intensity": 20, "raman_active": false, "kinetic_energy": "H 91%", "motion": "turns H₂O groups"}, {"frequency_cm-1": 780, "symmetry": "Au (∥ b)", "relative_intensity": 6, "raman_active": false, "kinetic_energy": "O 71%, C 25%", "motion": "bends C₂O₄ groups"}, {"frequency_cm-1": 855, "symmetry": "Bg", "relative_intensity": null, "raman_active": true, "kinetic_energy": "C 88%", "motion": "bends C₂O₄ groups"}, {"frequency_cm-1": 906, "symmetry": "Ag", "relative_intensity": null, "raman_active": true, "kinetic_energy": "O 72%, C 28%", "motion": "stretches C–C"}, {"frequency_cm-1": 1339, "symmetry": "Au (∥ b)", "relative_intensity": 20, "raman_active": false, "kinetic_energy": "O 55%, C 45%", "motion": "stretches C–O symmetrically"}, {"frequency_cm-1": 1465, "symmetry": "Ag", "relative_intensity": null, "raman_active": true, "kinetic_energy": "C 63%, O 37%", "motion": "stretches C–O symmetrically"}, {"frequency_cm-1": 1620, "symmetry": "Au (∥ b)", "relative_intensity": 17, "raman_active": false, "kinetic_energy": "H 93%", "motion": "bends H₂O groups"}, {"frequency_cm-1": 1624, "symmetry": "Bu (⊥ b)", "relative_intensity": 86, "raman_active": false, "kinetic_energy": "C 70%, O 29%", "motion": "stretches C–O antisymmetrically"}, {"frequency_cm-1": 1638, "symmetry": "Ag", "relative_intensity": null, "raman_active": true, "kinetic_energy": "H 93%", "motion": "bends H₂O groups"}, {"frequency_cm-1": 1642, "symmetry": "Bg", "relative_intensity": null, "raman_active": true, "kinetic_energy": "C 75%, O 25%", "motion": "stretches C–O antisymmetrically"}, {"frequency_cm-1": 3439, "symmetry": "Au (∥ b)", "relative_intensity": 75, "raman_active": false, "kinetic_energy": "H 96%", "motion": "stretches O–H symmetrically"}, {"frequency_cm-1": 3448, "symmetry": "Bg", "relative_intensity": null, "raman_active": true, "kinetic_energy": "H 92%", "motion": "stretches O–H antisymmetrically"}, {"frequency_cm-1": 3463, "symmetry": "Ag", "relative_intensity": null, "raman_active": true, "kinetic_energy": "H 96%", "motion": "stretches O–H symmetrically"}, {"frequency_cm-1": 3480, "symmetry": "Bu (⊥ b)", "relative_intensity": 100, "raman_active": false, "kinetic_energy": "H 93%", "motion": "stretches O–H antisymmetrically"}]}, "structure": {"cell": {"a": 9.779, "b": 7.346, "c": 6.931, "beta": 130.84}, "sites": [["Ca", "4i", 0.1364, 0, 0.8866], ["H", "8j", 0.0903, 0.2722, 0.5282], ["C", "4g", 0, 0.3942, 0], ["O", "4h", 0, 0.1895, 0.5], ["O", "8j", 0.1108, 0.3178, 0.9916], ["Cl", "4i", 0.2362, 0, 0.3784]], "relaxed_in": "r²SCAN", "starting_structure": "a measured one from the Crystallography Open Database"}, "ground_state": {"method": "r²SCAN", "program": "dft", "energy_above_hull_meV_per_atom": 2, "magnetic_order": "none"}, "notes_on_the_results": {"notes": ["The second strongest line, at 1624 cm⁻¹, is 86% as strong as the strongest, so a small error could make them change places.", "The Born charges, as means over directions and each element's atoms, are 2.49 for Ca, 0.60 for H, 1.60 for C, −1.38 for O and −1.14 for Cl. A line's dipole needn't follow from the mean Born charges, since their principal values run from 0.33 to 1.09 for H, from 0.61 to 2.85 for C and from −2.41 to −0.75 for O."]}, "run_times": {"this_property": ["r²SCAN DFPT Γ-point phonons, permittivity and Born charges with their ground state (16 atoms, 45 k-points, further k-points of its own for the field's response): 18 s on 16 vCPUs (AMD EPYC)."]}}